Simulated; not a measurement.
{"series": "Ions by the loss of F from RhF(CO)ₙ, in the gas", "what_changes": "the number of CO ligands, n", "about": "These values are gathered from the members' own records, and the series may have further members that aren't given here. A pair of members is compared in the methods that have both. The methods disagree on it if two put it in opposite orders, each by more than any stated margin, and it's otherwise too close to tell if one is within that margin. Signs are counted likewise. A percentage is null where the mean size is within the margin. Agreement between methods doesn't show that they're right.", "quantities": [{"quantity": "the threshold at 0 K of dissociative attachment, with the electron on what is lost, in eV", "methods_and_checks": ["A threshold is the least energy that an electron has to bring for the parts at rest, with no barrier or resonance calculated, and a negative one means that the step gives out energy. Single points in PySCF, in a triple-zeta basis with diffuse functions (quadruple zeta for CCSD(T)), on ωB97X-D3(BJ) structures, with a shared spin–orbit shift and, unless the value is vertical, zero-point energy. A member may never have been made. Each ion has the lowest form that any start reached. Other isomers weren't searched for, and may lie lower. Thresholds of attachment aren't checked against measurements."], "members": [{"member": "e⁻ + RhF → Rh + F⁻", "note": "In r²SCAN-D4, RhF slid away from the electronic state that it started in. The doublet of Rh lies too close to its quartet to be sure of its spin. Its own record has more doubts.", "ωB97M-V": 0.9, "PBE0-D3(BJ)": 0.63, "r²SCAN-D4": 0.75, "B2GP-PLYP-D3(BJ)": 0.55, "CCSD(T)": 0.61}, {"member": "e⁻ + RhF(CO)2 → Rh(CO)2 + F⁻", "ωB97M-V": 1.05, "PBE0-D3(BJ)": 1.08, "r²SCAN-D4": 1.29, "B2GP-PLYP-D3(BJ)": 0.98, "CCSD(T)": 1.15}, {"member": "e⁻ + RhF(CO)3 → Rh(CO)3 + F⁻", "ωB97M-V": 0.99, "PBE0-D3(BJ)": 0.92, "r²SCAN-D4": 1.03, "B2GP-PLYP-D3(BJ)": 0.84, "CCSD(T)": 1.02}], "agreement": {"margin": 0.05, "all methods": {"on_each_member's_sign": {"agree": 3, "disagree": 0}, "on_each_pair's_order": {"agree": 3, "disagree": 0}}, "PBE0-D3(BJ) against ωB97M-V": {"on_each_member's_sign": {"agree": 3, "disagree": 0}, "on_each_pair's_order": {"agree": 3, "disagree": 0}, "mean_difference": -0.103, "mean_absolute_difference_as_percent_of_the_mean_size": 12.6, "mean_absolute_difference_in_changes_between_members_as_percent_of_their_mean_size": 200.0}, "r²SCAN-D4 against ωB97M-V": {"on_each_member's_sign": {"agree": 3, "disagree": 0}, "on_each_pair's_order": {"agree": 3, "disagree": 0}, "mean_difference": 0.0433, "mean_absolute_difference_as_percent_of_the_mean_size": 14.6, "mean_absolute_difference_in_changes_between_members_as_percent_of_their_mean_size": 260.0}, "B2GP-PLYP-D3(BJ) against ωB97M-V": {"on_each_member's_sign": {"agree": 3, "disagree": 0}, "on_each_pair's_order": {"agree": 3, "disagree": 0}, "mean_difference": -0.19, "mean_absolute_difference_as_percent_of_the_mean_size": 19.4, "mean_absolute_difference_in_changes_between_members_as_percent_of_their_mean_size": 186.7}, "CCSD(T) against ωB97M-V": {"on_each_member's_sign": {"agree": 3, "disagree": 0}, "on_each_pair's_order": {"agree": 3, "disagree": 0}, "mean_difference": -0.0533, "mean_absolute_difference_as_percent_of_the_mean_size": 14.3, "mean_absolute_difference_in_changes_between_members_as_percent_of_their_mean_size": 260.0}}}, {"quantity": "the threshold at 0 K of dissociative ionisation, in eV", "methods_and_checks": ["A threshold is the least energy that an electron has to bring for the parts at rest, with no barrier or resonance calculated, and a negative one means that the step gives out energy. Single points in PySCF, in a triple-zeta basis with diffuse functions (quadruple zeta for CCSD(T)), on ωB97X-D3(BJ) structures, with a shared spin–orbit shift and, unless the value is vertical, zero-point energy. A member may never have been made. Each ion has the lowest form that any start reached. Other isomers weren't searched for, and may lie lower. The check that follows covers only the members that are marked as within it. On 16 measured thresholds of dissociative ionisation (of halomethanes, three hydrides and three carbonyls), ωB97M-V is off by a mean of 0.25 eV (2.1%), which passes the limit of 3% that was set beforehand, as do its trends."], "members": [{"member": "e⁻ + RhF → Rh⁺ + F + 2 e⁻", "note": "In r²SCAN-D4, RhF slid away from the electronic state that it started in. One determinant may give only part of the spin–orbit lowering of the free Rh⁺, so thresholds that produce it may be too high.", "ωB97M-V": 11.34, "PBE0-D3(BJ)": 11.37, "r²SCAN-D4": 11.74, "B2GP-PLYP-D3(BJ)": 11.3, "CCSD(T)": 11.39}, {"member": "e⁻ + RhF(CO)2 → Rh(CO)2⁺ + F + 2 e⁻", "note": "The methods disagree on the spin of Rh(CO)2⁺: the triplet is lower in ωB97M-V, by up to 0.08 eV. The relaxed Rh(CO)2⁺ is taken as the singlet in every method.", "ωB97M-V": 12.04, "PBE0-D3(BJ)": 12.16, "r²SCAN-D4": 12.58, "B2GP-PLYP-D3(BJ)": 12.32, "CCSD(T)": 12.27}, {"member": "e⁻ + RhF(CO)3 → Rh(CO)3⁺ + F + 2 e⁻", "ωB97M-V": 11.6, "PBE0-D3(BJ)": 11.65, "r²SCAN-D4": 12.03, "B2GP-PLYP-D3(BJ)": 11.81, "CCSD(T)": 11.77}], "agreement": {"margin": 0.05, "all methods": {"on_each_member's_sign": {"agree": 3, "disagree": 0}, "on_each_pair's_order": {"agree": 3, "disagree": 0}}, "PBE0-D3(BJ) against ωB97M-V": {"on_each_member's_sign": {"agree": 3, "disagree": 0}, "on_each_pair's_order": {"agree": 3, "disagree": 0}, "mean_difference": 0.0667, "mean_absolute_difference_as_percent_of_the_mean_size": 0.6, "mean_absolute_difference_in_changes_between_members_as_percent_of_their_mean_size": 12.9}, "r²SCAN-D4 against ωB97M-V": {"on_each_member's_sign": {"agree": 3, "disagree": 0}, "on_each_pair's_order": {"agree": 3, "disagree": 0}, "mean_difference": 0.457, "mean_absolute_difference_as_percent_of_the_mean_size": 3.9, "mean_absolute_difference_in_changes_between_members_as_percent_of_their_mean_size": 20.0}, "B2GP-PLYP-D3(BJ) against ωB97M-V": {"on_each_member's_sign": {"agree": 3, "disagree": 0}, "on_each_pair's_order": {"agree": 3, "disagree": 0}, "mean_difference": 0.15, "mean_absolute_difference_as_percent_of_the_mean_size": 1.5, "mean_absolute_difference_in_changes_between_members_as_percent_of_their_mean_size": 45.7}, "CCSD(T) against ωB97M-V": {"on_each_member's_sign": {"agree": 3, "disagree": 0}, "on_each_pair's_order": {"agree": 3, "disagree": 0}, "mean_difference": 0.15, "mean_absolute_difference_as_percent_of_the_mean_size": 1.3, "mean_absolute_difference_in_changes_between_members_as_percent_of_their_mean_size": 25.7}}}, {"quantity": "the threshold at 0 K of dissociative attachment, with the electron on what remains, in eV", "methods_and_checks": ["A threshold is the least energy that an electron has to bring for the parts at rest, with no barrier or resonance calculated, and a negative one means that the step gives out energy. Single points in PySCF, in a triple-zeta basis with diffuse functions (quadruple zeta for CCSD(T)), on ωB97X-D3(BJ) structures, with a shared spin–orbit shift and, unless the value is vertical, zero-point energy. A member may never have been made. Each ion has the lowest form that any start reached. Other isomers weren't searched for, and may lie lower. Thresholds of attachment aren't checked against measurements."], "members": [{"member": "e⁻ + RhF → Rh⁻ + F", "note": "ωB97M-V is 0.41 eV from CCSD(T) for this value, so the main value is unsure. In r²SCAN-D4, RhF slid away from the electronic state that it started in. Its own record has more doubts.", "ωB97M-V": 3.23, "PBE0-D3(BJ)": 2.94, "r²SCAN-D4": 3.02, "B2GP-PLYP-D3(BJ)": 2.93, "CCSD(T)": 2.82}, {"member": "e⁻ + RhF(CO)2 → Rh(CO)2⁻ + F", "ωB97M-V": 2.57, "PBE0-D3(BJ)": 2.29, "r²SCAN-D4": 2.35, "B2GP-PLYP-D3(BJ)": 1.81, "CCSD(T)": 2.26}, {"member": "e⁻ + RhF(CO)3 → Rh(CO)3⁻ + F", "ωB97M-V": 2.17, "PBE0-D3(BJ)": 1.82, "r²SCAN-D4": 1.79, "B2GP-PLYP-D3(BJ)": 1.49, "CCSD(T)": 1.98}], "agreement": {"margin": 0.05, "all methods": {"on_each_member's_sign": {"agree": 3, "disagree": 0}, "on_each_pair's_order": {"agree": 3, "disagree": 0}}, "PBE0-D3(BJ) against ωB97M-V": {"on_each_member's_sign": {"agree": 3, "disagree": 0}, "on_each_pair's_order": {"agree": 3, "disagree": 0}, "mean_difference": -0.307, "mean_absolute_difference_as_percent_of_the_mean_size": 11.5, "mean_absolute_difference_in_changes_between_members_as_percent_of_their_mean_size": 6.6}, "r²SCAN-D4 against ωB97M-V": {"on_each_member's_sign": {"agree": 3, "disagree": 0}, "on_each_pair's_order": {"agree": 3, "disagree": 0}, "mean_difference": -0.27, "mean_absolute_difference_as_percent_of_the_mean_size": 10.2, "mean_absolute_difference_in_changes_between_members_as_percent_of_their_mean_size": 16.0}, "B2GP-PLYP-D3(BJ) against ωB97M-V": {"on_each_member's_sign": {"agree": 3, "disagree": 0}, "on_each_pair's_order": {"agree": 3, "disagree": 0}, "mean_difference": -0.58, "mean_absolute_difference_as_percent_of_the_mean_size": 21.8, "mean_absolute_difference_in_changes_between_members_as_percent_of_their_mean_size": 43.4}, "CCSD(T) against ωB97M-V": {"on_each_member's_sign": {"agree": 3, "disagree": 0}, "on_each_pair's_order": {"agree": 3, "disagree": 0}, "mean_difference": -0.303, "mean_absolute_difference_as_percent_of_the_mean_size": 11.4, "mean_absolute_difference_in_changes_between_members_as_percent_of_their_mean_size": 20.8}}}]}